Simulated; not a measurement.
{"formula": "C18H17NO", "space_group": "P-1", "property": "refractive index and optical absorption", "method": {"name": "r²SCAN+rVV10 by independent particles, moved to HSE06's gap, without excitons, local fields, phonons or spin–orbit coupling", "program": "dft", "known_error": "In our tests on three crystals of molecules or rare-gas atoms the refractive index was 6 to 9% too high, partly because their relaxed cells are denser than the measured ones."}, "notes": ["Local fields, which are strong in a molecule or a molecular ion, would lower the index most along its bonds, and can halve the birefringence, though they hardly changed a carbonate's.", "The onsets rest on HSE06's gap, which is too narrow in such crystals, and leave out excitons, which lower a real edge and so take back much of that error, or reverse it. In our two tests, that gap lay 0.3 and 0.4 eV above the measured edge of absorption.", "Coordinates of k are in the reciprocal axes of the conventional cell.", "The remaining notes are on the crystal's structure and ground state.", "In a crystal of molecules, the gap in r²SCAN+rVV10 was typically 35 to 45% narrower than by G₀W₀ in our tests."], "structure": {"cell": {"a": 8.224, "b": 9.032, "c": 8.868, "alpha": 97.53, "beta": 101.28, "gamma": 90.86}, "sites": [["C", "2i", 0.0244, 0.1144, 0.3155], ["C", "2i", 0.012, 0.1196, 0.8712], ["C", "2i", 0.0737, 0.0253, 0.7694], ["C", "2i", 0.0757, 0.7744, 0.5986], ["C", "2i", 0.1763, 0.5416, 0.2612], ["C", "2i", 0.2, 0.5303, 0.1091], ["C", "2i", 0.2114, 0.7135, 0.7107], ["C", "2i", 0.2387, 0.0597, 0.7364], ["C", "2i", 0.2754, 0.4627, 0.3662], ["C", "2i", 0.2763, 0.2036, 0.7069], ["C", "2i", 0.3182, 0.4372, 0.0611], ["C", "2i", 0.3654, 0.956, 0.7439], ["C", "2i", 0.394, 0.3692, 0.3177], ["C", "2i", 0.414, 0.3534, 0.1643], ["C", "2i", 0.4329, 0.2457, 0.6873], ["C", "2i", 0.4434, 0.8577, 0.3043], ["C", "2i", 0.4689, 0.7539, 0.8982], ["C", "2i", 0.4769, 1.0009, 0.2753], ["H", "2i", -0.0044, 0.6794, 0.5374], ["H", "2i", 0.0796, 0.1704, 0.2341], ["H", "2i", 0.0815, 0.2199, 0.9324], ["H", "2i", 0.1083, 0.9032, 0.1019], ["H", "2i", 0.0811, 0.6113, 0.2971], ["H", "2i", 0.1286, 0.0823, 0.4011], ["H", "2i", 0.1264, 0.5932, 0.0262], ["H", "2i", 0.1274, 0.8283, 0.5137], ["H", "2i", 0.1806, 0.2849, 0.7027], ["H", "2i", 0.2604, 0.4733, 0.486], ["H", "2i", 0.3357, 0.4304, 0.9424], ["H", "2i", 0.3201, 0.8263, 0.3186], ["H", "2i", 0.3799, 0.081, 0.2669], ["H", "2i", 0.4058, 0.6997, 0.975], ["H", "2i", 0.4586, 0.3592, 0.6689], ["H", "2i", 0.4712, 0.3087, 0.4007], ["H", "2i", 0.4607, 0.1487, 0.0316], ["O", "2i", 0.2054, 0.585, 0.7411], ["N", "2i", 0.3419, 0.8101, 0.7822]], "relaxed_in": "r²SCAN+rVV10", "starting_structure": "a measured one from the Crystallography Open Database"}, "values": {"refractive_index_at_long_wavelengths": 1.8, "electronic_permittivity": 3.23, "refractive_index_at_589_nm": 1.84, "refractive_index_at_589_nm_by_polarisation": {"at 40° from c": 1.72, "at 46° from b": 1.87, "at 43° from a": 1.94}, "birefringence_at_long_wavelengths": 0.196, "birefringence_at_589_nm": 0.224, "abbe_number": 22, "onset_of_direct_absorption_at_1_per_μm_eV": 4.38, "onset_above_band_gap_eV": 0.06, "onset_of_direct_absorption_at_10_per_μm_eV": 4.4, "direct_absorption_at_589_nm_per_μm": 0, "efficiency_of_an_ideal_solar_cell_0.5_μm_thick_by_direct_absorption_percent": 0.0}, "ground_state": {"method": "r²SCAN+rVV10", "program": "dft", "energy_above_hull_meV_per_atom": 166, "magnetic_order": "none"}, "notes_on_the_results": {"notes": ["Every transition is moved up by 0.83 eV, which makes the least direct gap 4.38 eV, as in HSE06. The band gap in HSE06 is 4.32 eV, and without phonons nothing is absorbed between the two.", "The transition across r²SCAN+rVV10's least direct gap, at a point near k = (0.13, 0.5, −0.21), is weak: its Kane energy 2|p|²/m is 0.73 eV, as a mean over polarisations. The first transition at that point whose mean Kane energy is 1 eV or more lies 0.48 eV higher. But absorption is strong just above that gap, so the transition across the least direct gap doesn't describe the edge.", "Some polarisation reaches 1 per μm at 4.38 eV, and at 4.77 eV all of them do, a spread of 0.40 eV. The first polarisation lies at 31° from a and the last at 26° from c, 81° apart.", "Up to 11 eV, the mean ε₂, smoothed by 0.1 eV, has peaks of 2.8 at 5.1 eV, 4.6 at 6.0 eV and 1.0 at 7.8 eV.", "The remaining notes are on the crystal's structure and ground state.", "Its volume ends 6% smaller than in the measured structure from which it began. The calculation leaves out thermal and zero-point expansion."]}, "run_times": {"this_property": ["HSE06 single point with band energies (74 atoms, 8 k-points, bands at 6 k-points): 47 s on 16 vCPUs (Intel Xeon).", "r²SCAN+rVV10 single point with independent-particle optics (74 atoms, 36 k-points, 265 bands, k·p interpolation between the k-points): 88 s on 16 vCPUs (Intel Xeon).", "r²SCAN+rVV10 single point with independent-particle optics (74 atoms, 36 k-points, 1 k-point for the optics, 107 empty bands): 60 s on 16 vCPUs (Intel Xeon).", "Together these used 52 vCPU-minutes."]}}